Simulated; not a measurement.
{"formula": "Sc2SbS", "space_group": "Pnma", "property": "optical response and colour of a metal", "method": {"name": "r²SCAN", "program": "dft", "known_error": "In our tests on 21 metals, its reflectance near 633 nm missed the measured one by 4 percentage points in the median, but by 19 to 28 in copper, TiN and AuAl₂, and in an earlier test by 38 in VN."}, "notes": ["The spectrum is that of independent particles, without local fields or spin–orbit coupling. The free electrons' damping isn't calculated, but taken as 0.1 eV. The transitions between bands are smeared by 0.1 eV, and their lifetimes, which would smooth peaks and dips, are left out.", "A reflectance is a flat surface's at normal incidence, and the colour is that of its mirror reflection in daylight. They and ε are means over polarisations. The film is free-standing and has that mean ε, and the sunlight is AM1.5G. The sphere is far smaller than the wavelength, and a value for a range is a mean over photon energy. The dip is the lowest clear local minimum from 390 to 750 nm, and its place is only rough.", "The lowest plasmon is taken as the first energy at which ε₁ rises through zero with an ε₂ under 2, or under 5 if that zero is sharp. The strongest peak of energy loss can lie far higher. Over 8 eV ε₁ often grazes zero, so the plasmon can be many eV wide, and another zero could have counted. Its energy hasn't been tested against measurement."], "values": {"unscreened_plasma_energy_of_free_electrons_eV": 2.25, "least_unscreened_plasma_energy_over_polarisations_eV": 1.48, "polarisation_of_plasmon_and_onset": "along b", "lowest_plasmon_eV": 17.65, "interband_onset_eV": null, "reflectance_percent": {"450 nm": 35, "550 nm": 35, "633 nm": 32, "650 nm": 33}, "permittivity_at_633_nm": {"ε1": 5.9, "ε2": 8.2}, "dip_in_reflectance": {"wavelength_nm": 630, "reflectance_percent": 32}, "interband_ε2": {"0.5 eV": 27, "0.75 eV": 20, "1 eV": 15, "1.25 eV": 13, "1.5 eV": 11, "2 eV": 8.1, "3 eV": 9.5, "5 eV": 7.8}, "colour_CIELAB": {"L*": 65, "a*": -2, "b*": -1, "C*": 3}, "sunlight_absorbed_by_an_opaque_piece_percent": 60, "daylight_through_a_10_nm_film_percent": 42, "width_of_hyperbolic_range_eV": 0.0, "absorption_of_a_small_sphere_in_water_um2_per_um3": {"400 to 700 nm": 14, "700 to 1350 nm": 9.0}, "mean_interband_ε2_from_800_to_2500_nm": 16}, "structure": {"cell": {"a": 6.696, "b": 3.995, "c": 13.206}, "sites": [["Sc", "4c", 0.1611, 0.25, 0.2432], ["Sc", "4c", 0.2381, 0.25, 0.5052], ["Sb", "4c", 0.0932, 0.25, 0.8586], ["S", "4c", 0.4185, 0.25, 0.1033]], "relaxed_in": "r²SCAN", "starting_structure": "a calculated one from the Open Quantum Materials Database"}, "ground_state": {"method": "r²SCAN", "program": "dft", "energy_above_hull_meV_per_atom": 0, "magnetic_order": "none"}, "notes_on_the_results": {"notes": ["The free electrons' plasma energy is 2.25 eV (2.5 along a, 2.6 along b and 1.5 along c). The plasmon is given for light polarised along b, where the crystal conducts best. That polarisation's ε₁ first rises through zero at 1.14 eV, but with an ε₂ of 9.7 that is too damped to count as a plasmon. The lowest zero that is sharp, or has little loss, is the plasmon at 17.65 eV.", "Up to 8 eV, the mean ε₂ of the transitions between bands has a local peak of 10 at 3.3 eV. For light polarised along b, the ε₂ of the transitions between bands is already over 1 at 0.3 eV, the lowest energy that is looked at, so no onset is given. A clear window, in which it stays under 1 just above the plasmon, is looked for only where the plasmon lies under 5 eV.", "At 633 nm, depending on the polarisation, it reflects 28% along a, 34% along b and 35% along c, a contrast of 6 points by the unrounded values.", "The absorption of a small sphere of it in water has no strong, clear peak between 0.5 and 5 eV, but rises to 44 μm² per μm³ by 5 eV. The sphere's plasmon needs ε₁ near −3.5 and a small ε₂.", "From 0.3 eV, the lowest energy that is looked at, to 1.63 eV, ε₁ is negative for one polarisation and positive for another, and that is the widest of several such stretches. But to count as hyperbolic it has to be larger in size than ε₂ in both, and no such range is 0.05 eV wide. Within that stretch it comes nearest at 0.57 eV, where ε is −9.6 + 33i along a, −14 + 26i along b and 11 + 21i along c."]}, "run_times": {"this_property": ["r²SCAN single point with independent-particle optics (16 atoms, 180 k-points, 140 empty bands): 35 min on 16 vCPUs (Intel Xeon)."]}}